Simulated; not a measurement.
{"material": "amorphous Dy₀.₈Hf₀.₂O₁.₆ on 4H-SiC", "family": "amorphous insulators on GaN and silicon carbide", "design": {"channel": "4H-SiC", "host": "Dy", "guest": "Hf", "share": 0.2, "nitrogen": 0}, "what": "one periodic stack of amorphous Dy₀.₈Hf₀.₂O₁.₆ and 4H-SiC(0001), with two interfaces", "formula": "Dy28Hf7C120H24O68Si120", "method": "Quenched from the melt with the learned potential PET-MAD, and partly relaxed in r²SCAN (our DFT code) with the channel's inner planes held. The barriers use this stack's line-up, HSE06 edges for the channel, and dielectric-dependent PBE0 edges for the vibrating glass. The channel is two mirrored halves, whose backs are capped with hydrogen and face each other across a gap.", "check_against_measurements": {"summary": "Barriers for holes were compared with 18 photoemission values from three groups, mostly of simple oxides on GaN. A change of insulator within one group's values was 0.63 eV off, against 1.03 eV for predicting no change, but among the metal oxides alone it was hardly better than predicting no change. Barriers for electrons failed the same check (1.6 eV off, no better than no change), and oxynitrides, the interface's own dipole and the other properties are unchecked.", "properties": {"barrier for holes": {"bar": "missed, with an error in a change of 0.63 eV, where 0.5 was allowed and predicting no change gives 1.03", "least_change_taken_as_resolved": "0.65 eV"}}, "failed": {"barrier for electrons": "an error in a change of 1.63 eV, against a bar of 0.50 and 1.60 for predicting no change"}}, "known_limit": "Against 12 measured cases on GaN and SiC, ten of this method's conduction edges were within about 0.8 eV, as often high as low. MgO's was about 3 eV too low, and that of an oxide of Al and Ti 1.5 eV too high. So a change in the barrier for electrons between insulators was no better than predicting none. Where our DFT code holds a lanthanide's 4f shell in the core, it uses pslibrary's PAW files with an added f projector. That projector was set by agreement with VASP, so a repeat in VASP isn't wholly independent.", "caveats": ["The learned potential treated Dy as Y. DFT has Dy with its 4f shell in the core, so the edges leave out any 4f levels.", "By our own rule, a cell is partly crystallised if its cations' strongest Bragg peak is over half a perfect crystal's. Glassy ones have 0.15 to 0.4 of it, and some lie between.", "The hybrid's gaps of these glasses can miss those of real films by about 2 eV either way. Silica's is 9.9 eV against a measured 8.9 (Afanas'ev and Stesmans, 2000), and MgO's barriers on GaN are 2.3 eV for holes and 0.1 for electrons, against a measured 1.2 and 2.8 (Supardan and colleagues, 2019)."], "caution": "Some of these results are doubtful; see the notes after them.", "quench_ps": 13.8, "partly_crystallised": false, "strongest_bragg_peak_of_the_cations": 0.469, "barriers_ev": {"electrons": 0.216, "holes": 2.155}, "r2scan_gap_at_one_k_point_ev": 1.516, "largest_force_left_ev_angstrom": 0.098, "structure_from_learned_potential": {"lattice_angstrom": [[9.228, 5.328, 0.0], [-9.228, 5.328, 0.0], [0.0, 0.0, 44.842]], "sites_fractional": [["Si", 0.9985, 0.5018, 0.6117], ["Si", 0.1654, 0.832, 0.6119], ["Si", 0.0066, 0.0124, 0.612], ["Si", 0.1767, 0.3441, 0.611], ["Si", 0.3372, 0.6725, 0.6105], ["Si", 0.3348, 0.1721, 0.6114], ["Si", 0.5052, 0.5111, 0.6109], ["Si", 0.6747, 0.841, 0.612], ["Si", 0.4975, 0.0012, 0.6119], ["Si", 0.6653, 0.3357, 0.6113], ["Si", 0.8373, 0.6775, 0.6108], ["Si", 0.8356, 0.1718, 0.6121], ["C", 0.1662, 0.6672, 0.5972], ["C", 0.3323, 0.002, 0.5978], ["C", 0.171, 0.1743, 0.597], ["C", 0.3385, 0.5079, 0.5962], ["C", 0.5053, 0.8392, 0.5977], ["C", 0.5014, 0.3387, 0.5975], ["C", 0.6717, 0.6748, 0.5967], ["C", 0.8379, 0.0072, 0.5976], ["C", 0.6668, 0.169, 0.598], ["C", 0.8333, 0.5049, 0.598], ["C", 0.004, 0.8419, 0.5977], ["C", 0.0029, 0.3374, 0.598], ["Si", 0.1663, 0.6664, 0.5551], ["Si", 0.3329, 0.0001, 0.5554], ["Si", 0.1672, 0.1677, 0.555], ["Si", 0.3341, 0.5012, 0.5547], ["Si", 0.5012, 0.8345, 0.5553], ["Si", 0.5001, 0.3341, 0.5552], ["Si", 0.6674, 0.6681, 0.5549], ["Si", 0.834, 0.0012, 0.5553], ["Si", 0.6665, 0.1667, 0.5554], ["Si", 0.8332, 0.5009, 0.5553], ["Si", 0.0007, 0.8351, 0.5553], ["Si", 0.0005, 0.3339, 0.5554], ["C", 0.1667, 0.5, 0.5411], ["C", 0.3333, 0.8333, 0.5411], ["C", 0.1667, 1.0, 0.5411], ["C", 0.3333, 0.3333, 0.5411], ["C", 0.5, 0.6667, 0.5411], ["C", 0.5, 0.1667, 0.5411], ["C", 0.6667, 0.5, 0.5411], ["C", 0.8333, 0.8333, 0.5411], ["C", 0.6667, 1.0, 0.5411], ["C", 0.8333, 0.3333, 0.5411], ["C", 0.0, 0.6667, 0.5411], ["C", 0.0, 0.1667, 0.5411], ["Si", 0.1667, 0.5, 0.4988], ["Si", 0.3333, 0.8333, 0.4988], ["Si", 0.1667, 1.0, 0.4988], ["Si", 0.3333, 0.3333, 0.4988], ["Si", 0.5, 0.6667, 0.4988], ["Si", 0.5, 0.1667, 0.4988], ["Si", 0.6667, 0.5, 0.4988], ["Si", 0.8333, 0.8333, 0.4988], ["Si", 0.6667, 1.0, 0.4988], ["Si", 0.8333, 0.3333, 0.4988], ["Si", 0.0, 0.6667, 0.4988], ["Si", 0.0, 0.1667, 0.4988], ["C", 0.1667, 0.6667, 0.4848], ["C", 0.3333, 0.0, 0.4848], ["C", 0.1667, 0.1667, 0.4848], ["C", 0.3333, 0.5, 0.4848], ["C", 0.5, 0.8333, 0.4848], ["C", 0.5, 0.3333, 0.4848], ["C", 0.6667, 0.6667, 0.4848], ["C", 0.8333, 0.0, 0.4848], ["C", 0.6667, 0.1667, 0.4848], ["C", 0.8333, 0.5, 0.4848], ["C", 0.0, 0.8333, 0.4848], ["C", 0.0, 0.3333, 0.4848], ["Si", 0.1667, 0.6667, 0.4427], ["Si", 0.3333, 0.0, 0.4427], ["Si", 0.1667, 0.1667, 0.4427], ["Si", 0.3333, 0.5, 0.4427], ["Si", 0.5, 0.8333, 0.4427], ["Si", 0.5, 0.3333, 0.4427], ["Si", 0.6667, 0.6667, 0.4427], ["Si", 0.8333, 0.0, 0.4427], ["Si", 0.6667, 0.1667, 0.4427], ["Si", 0.8333, 0.5, 0.4427], ["Si", 0.0, 0.8333, 0.4427], ["Si", 0.0, 0.3333, 0.4427], ["C", 1.0, 0.5, 0.4288], ["C", 0.1667, 0.8333, 0.4288], ["C", 0.0, 0.0, 0.4288], ["C", 0.1667, 0.3333, 0.4288], ["C", 0.3333, 0.6667, 0.4288], ["C", 0.3333, 0.1667, 0.4288], ["C", 0.5, 0.5, 0.4288], ["C", 0.6667, 0.8333, 0.4288], ["C", 0.5, 1.0, 0.4288], ["C", 0.6667, 0.3333, 0.4288], ["C", 0.8333, 0.6667, 0.4288], ["C", 0.8333, 0.1667, 0.4288], ["Si", 1.0, 0.5, 0.3865], ["Si", 0.1667, 0.8333, 0.3865], ["Si", 0.0, 0.0, 0.3865], ["Si", 0.1667, 0.3333, 0.3865], ["Si", 0.3333, 0.6667, 0.3865], ["Si", 0.3333, 0.1667, 0.3865], ["Si", 0.5, 0.5, 0.3865], ["Si", 0.6667, 0.8333, 0.3865], ["Si", 0.5, 1.0, 0.3865], ["Si", 0.6667, 0.3333, 0.3865], ["Si", 0.8333, 0.6667, 0.3865], ["Si", 0.8333, 0.1667, 0.3865], ["C", 0.1667, 0.6667, 0.3725], ["C", 0.3333, 0.0, 0.3725], ["C", 0.1667, 0.1667, 0.3725], ["C", 0.3333, 0.5, 0.3725], ["C", 0.5, 0.8333, 0.3725], ["C", 0.5, 0.3333, 0.3725], ["C", 0.6667, 0.6667, 0.3725], ["C", 0.8333, 0.0, 0.3725], ["C", 0.6667, 0.1667, 0.3725], ["C", 0.8333, 0.5, 0.3725], ["C", 0.0, 0.8333, 0.3725], ["C", 0.0, 0.3333, 0.3725], ["H", 0.1667, 0.6667, 0.3486], ["H", 0.3333, 0.0, 0.3486], ["H", 0.1667, 0.1667, 0.3486], ["H", 0.3333, 0.5, 0.3486], ["H", 0.5, 0.8333, 0.3486], ["H", 0.5, 0.3333, 0.3486], ["H", 0.6667, 0.6667, 0.3486], ["H", 0.8333, 0.0, 0.3486], ["H", 0.6667, 0.1667, 0.3486], ["H", 0.8333, 0.5, 0.3486], ["H", 0.0, 0.8333, 0.3486], ["H", 0.0, 0.3333, 0.3486], ["Si", 0.9927, 0.495, 0.9998], ["Si", 0.1621, 0.8259, 0.9983], ["Si", 0.0043, 0.0017, 0.9986], ["Si", 0.163, 0.3404, 0.9993], ["Si", 0.3336, 0.6689, 0.9991], ["Si", 0.3328, 0.1696, 0.9983], ["Si", 0.4939, 0.4969, 0.9995], ["Si", 0.6698, 0.8323, 0.9993], ["Si", 0.4992, 0.002, 0.008], ["Si", 0.6647, 0.3378, 0.0009], ["Si", 0.8298, 0.6661, 0.9992], ["Si", 0.8295, 0.1604, 0.9991], ["C", 0.1646, 0.6631, 0.0133], ["C", 0.3293, 0.9987, 0.0129], ["C", 0.1676, 0.1714, 0.0127], ["C", 0.3318, 0.5033, 0.014], ["C", 0.5021, 0.835, 0.0135], ["C", 0.4964, 0.3321, 0.0143], ["C", 0.6627, 0.6644, 0.0138], ["C", 0.8346, 0.9979, 0.0135], ["C", 0.6663, 0.1687, 0.0144], ["C", 0.8317, 0.5019, 0.0146], ["C", 0.9999, 0.8326, 0.0132], ["C", 0.9935, 0.3294, 0.014], ["Si", 0.1656, 0.6654, 0.0557], ["Si", 0.3317, 1.0, 0.0565], ["Si", 0.1668, 0.1681, 0.0554], ["Si", 0.3327, 0.5004, 0.0559], ["Si", 0.5005, 0.8327, 0.0568], ["Si", 0.4989, 0.3334, 0.0561], ["Si", 0.6663, 0.6662, 0.0558], ["Si", 0.8344, 0.9996, 0.0557], ["Si", 0.6675, 0.1679, 0.057], ["Si", 0.8334, 0.501, 0.0562], ["Si", 0.9996, 0.8328, 0.0555], ["Si", 0.9991, 0.3324, 0.0559], ["C", 0.1667, 0.5, 0.0701], ["C", 0.3333, 0.8333, 0.0701], ["C", 0.1667, 1.0, 0.0701], ["C", 0.3333, 0.3333, 0.0701], ["C", 0.5, 0.6667, 0.0701], ["C", 0.5, 0.1667, 0.0701], ["C", 0.6667, 0.5, 0.0701], ["C", 0.8333, 0.8333, 0.0701], ["C", 0.6667, 1.0, 0.0701], ["C", 0.8333, 0.3333, 0.0701], ["C", 0.0, 0.6667, 0.0701], ["C", 0.0, 0.1667, 0.0701], ["Si", 0.1667, 0.5, 0.1123], ["Si", 0.3333, 0.8333, 0.1123], ["Si", 0.1667, 1.0, 0.1123], ["Si", 0.3333, 0.3333, 0.1123], ["Si", 0.5, 0.6667, 0.1123], ["Si", 0.5, 0.1667, 0.1123], ["Si", 0.6667, 0.5, 0.1123], ["Si", 0.8333, 0.8333, 0.1123], ["Si", 0.6667, 1.0, 0.1123], ["Si", 0.8333, 0.3333, 0.1123], ["Si", 0.0, 0.6667, 0.1123], ["Si", 0.0, 0.1667, 0.1123], ["C", 0.1667, 0.6667, 0.1264], ["C", 0.3333, 0.0, 0.1264], ["C", 0.1667, 0.1667, 0.1264], ["C", 0.3333, 0.5, 0.1264], ["C", 0.5, 0.8333, 0.1264], ["C", 0.5, 0.3333, 0.1264], ["C", 0.6667, 0.6667, 0.1264], ["C", 0.8333, 0.0, 0.1264], ["C", 0.6667, 0.1667, 0.1264], ["C", 0.8333, 0.5, 0.1264], ["C", 0.0, 0.8333, 0.1264], ["C", 0.0, 0.3333, 0.1264], ["Si", 0.1667, 0.6667, 0.1685], ["Si", 0.3333, 0.0, 0.1685], ["Si", 0.1667, 0.1667, 0.1685], ["Si", 0.3333, 0.5, 0.1685], ["Si", 0.5, 0.8333, 0.1685], ["Si", 0.5, 0.3333, 0.1685], ["Si", 0.6667, 0.6667, 0.1685], ["Si", 0.8333, 0.0, 0.1685], ["Si", 0.6667, 0.1667, 0.1685], ["Si", 0.8333, 0.5, 0.1685], ["Si", 0.0, 0.8333, 0.1685], ["Si", 0.0, 0.3333, 0.1685], ["C", 1.0, 0.5, 0.1824], ["C", 0.1667, 0.8333, 0.1824], ["C", 0.0, 0.0, 0.1824], ["C", 0.1667, 0.3333, 0.1824], ["C", 0.3333, 0.6667, 0.1824], ["C", 0.3333, 0.1667, 0.1824], ["C", 0.5, 0.5, 0.1824], ["C", 0.6667, 0.8333, 0.1824], ["C", 0.5, 1.0, 0.1824], ["C", 0.6667, 0.3333, 0.1824], ["C", 0.8333, 0.6667, 0.1824], ["C", 0.8333, 0.1667, 0.1824], ["Si", 1.0, 0.5, 0.2246], ["Si", 0.1667, 0.8333, 0.2246], ["Si", 0.0, 0.0, 0.2246], ["Si", 0.1667, 0.3333, 0.2246], ["Si", 0.3333, 0.6667, 0.2246], ["Si", 0.3333, 0.1667, 0.2246], ["Si", 0.5, 0.5, 0.2246], ["Si", 0.6667, 0.8333, 0.2246], ["Si", 0.5, 1.0, 0.2246], ["Si", 0.6667, 0.3333, 0.2246], ["Si", 0.8333, 0.6667, 0.2246], ["Si", 0.8333, 0.1667, 0.2246], ["C", 0.1667, 0.6667, 0.2387], ["C", 0.3333, 0.0, 0.2387], ["C", 0.1667, 0.1667, 0.2387], ["C", 0.3333, 0.5, 0.2387], ["C", 0.5, 0.8333, 0.2387], ["C", 0.5, 0.3333, 0.2387], ["C", 0.6667, 0.6667, 0.2387], ["C", 0.8333, 0.0, 0.2387], ["C", 0.6667, 0.1667, 0.2387], ["C", 0.8333, 0.5, 0.2387], ["C", 0.0, 0.8333, 0.2387], ["C", 0.0, 0.3333, 0.2387], ["H", 0.1667, 0.6667, 0.2625], ["H", 0.3333, 0.0, 0.2625], ["H", 0.1667, 0.1667, 0.2625], ["H", 0.3333, 0.5, 0.2625], ["H", 0.5, 0.8333, 0.2625], ["H", 0.5, 0.3333, 0.2625], ["H", 0.6667, 0.6667, 0.2625], ["H", 0.8333, 0.0, 0.2625], ["H", 0.6667, 0.1667, 0.2625], ["H", 0.8333, 0.5, 0.2625], ["H", 0.0, 0.8333, 0.2625], ["H", 0.0, 0.3333, 0.2625], ["O", 0.5654, 0.974, 0.8508], ["O", 0.4777, 0.4789, 0.9636], ["O", 0.9726, 0.1316, 0.8589], ["Dy", 0.6535, 0.1498, 0.6785], ["Hf", 0.9172, 0.4289, 0.7434], ["Hf", 0.9407, 0.6255, 0.8754], ["O", 0.6696, 0.8301, 0.9628], ["O", 0.7024, 0.7945, 0.7164], ["O", 0.16, 0.5945, 0.7548], ["O", 0.3466, 0.5585, 0.6996], ["O", 0.4556, 0.465, 0.9028], ["O", 0.4857, 0.9973, 0.6489], ["O", 0.2081, 0.3065, 0.7702], ["O", 0.1968, 0.3575, 0.6472], ["O", 0.1763, 0.1136, 0.9029], ["O", 0.4479, 0.5584, 0.7564], ["Dy", 0.9771, 0.3475, 0.8673], ["O", 0.98, 0.4826, 0.9637], ["Dy", 0.3549, 0.5295, 0.8703], ["O", 0.7755, 0.1708, 0.8896], ["O", 0.1685, 0.8204, 0.9623], ["O", 0.28, 0.807, 0.7053], ["O", 0.8122, 0.6674, 0.9001], ["O", 0.4134, 0.6188, 0.8235], ["Dy", 0.5813, 0.1872, 0.8716], ["O", 0.501, 0.2556, 0.7954], ["O", 0.6637, 0.3306, 0.6483], ["O", 0.3401, 0.0762, 0.8551], ["O", 0.6243, 0.3102, 0.9094], ["O", 0.0823, 0.9117, 0.7098], ["O", 0.7762, 0.2178, 0.7286], ["O", 0.4825, 0.176, 0.7028], ["Dy", 0.106, 0.0941, 0.7442], ["O", 0.9262, 0.4225, 0.7883], ["O", 0.5125, 0.5286, 0.6467], ["Hf", 0.2478, 0.4608, 0.7378], ["O", 0.1183, 0.8019, 0.8916], ["Dy", 0.5347, 0.8445, 0.8086], ["O", 0.9626, 0.6046, 0.7145], ["O", 0.6037, 0.9956, 0.7693], ["O", 0.3342, 0.1752, 0.6481], ["Hf", 0.1392, 0.7936, 0.7371], ["Dy", 0.3126, 0.839, 0.8668], ["Hf", 0.1691, 0.132, 0.8581], ["Dy", 0.7403, 0.4388, 0.8058], ["O", 0.8366, 0.1769, 0.6492], ["Hf", 0.7565, 0.9927, 0.8663], ["O", 0.3543, 0.7008, 0.8989], ["O", 0.3482, 0.6891, 0.9627], ["O", 0.9854, 0.4966, 0.6488], ["Dy", 0.2461, 0.9811, 0.9278], ["O", 0.221, 0.2727, 0.7112], ["O", 0.3288, 0.1633, 0.9618], ["O", 0.0123, 0.0322, 0.6487], ["Dy", 0.1589, 0.5569, 0.9313], ["O", 0.7367, 0.8743, 0.8299], ["O", 0.102, 0.006, 0.8207], ["O", 0.0528, 0.4051, 0.7113], ["O", 0.6271, 0.5005, 0.7006], ["Dy", 0.4097, 0.4376, 0.7992], ["O", 0.8457, 0.6944, 0.6479], ["Dy", 0.292, 0.9908, 0.6783], ["O", 0.9233, 0.6607, 0.8312], ["Hf", 0.744, 0.9931, 0.7374], ["Dy", 0.3075, 0.0351, 0.805], ["O", 0.7031, 0.8738, 0.9022], ["O", 0.779, 0.3771, 0.8506], ["Dy", 0.6626, 0.6017, 0.7433], ["Dy", 0.4127, 0.3659, 0.68], ["O", 0.1591, 0.8158, 0.6482], ["Dy", 0.5183, 0.7603, 0.6815], ["O", 0.668, 0.345, 0.9652], ["Dy", 0.1065, 0.6335, 0.8047], ["Dy", 0.5499, 0.1702, 0.7486], ["Dy", 0.8819, 0.8706, 0.6812], ["Dy", 0.886, 0.8234, 0.8052], ["O", 0.2906, 0.3272, 0.8425], ["O", 0.805, 0.1442, 0.9635], ["O", 0.4362, 0.9845, 0.909], ["Dy", 0.6393, 0.4946, 0.9299], ["O", 0.6728, 0.5964, 0.7937], ["O", 0.9543, 0.4804, 0.9035], ["O", 0.3421, 0.6818, 0.6467], ["O", 0.8791, 0.957, 0.7661], ["O", 0.0264, 0.755, 0.7754], ["Dy", 0.8505, 0.8467, 0.9332], ["Dy", 0.5169, 0.8485, 0.9297], ["O", 0.1219, 0.5845, 0.8526], ["O", 0.3162, 0.8399, 0.8147], ["Dy", 0.7974, 0.2985, 0.9337], ["O", 0.1613, 0.3952, 0.8996], ["O", 0.1629, 0.3676, 0.9634], ["Dy", 0.0312, 0.2367, 0.6786], ["O", 0.0134, 0.9998, 0.9623], ["O", 0.596, 0.9621, 0.7053], ["O", 0.8161, 0.6669, 0.9629], ["Dy", 0.8043, 0.5182, 0.675], ["O", 0.6925, 0.8471, 0.6487], ["Dy", 0.1692, 0.6076, 0.6794], ["O", 0.7206, 0.4155, 0.7527], ["O", 0.9276, 0.0641, 0.7106], ["O", 0.279, 0.0087, 0.7551], ["Dy", 0.2798, 0.3135, 0.9315]]}, "structure_after_r2scan": {"lattice_angstrom": [[9.228, 5.328, 0.0], [-9.228, 5.328, 0.0], [0.0, 0.0, 44.842]], "sites_fractional": [["Si", 0.0005, 0.5001, 0.6109], ["Si", 0.1643, 0.8305, 0.6112], ["Si", 0.0047, 0.0062, 0.6115], ["Si", 0.1737, 0.3425, 0.611], ["Si", 0.3366, 0.6697, 0.6106], ["Si", 0.3335, 0.1678, 0.6121], ["Si", 0.5033, 0.5061, 0.6116], ["Si", 0.6743, 0.8371, 0.6118], ["Si", 0.4968, 0.9979, 0.6116], ["Si", 0.6648, 0.3307, 0.6116], ["Si", 0.8353, 0.6714, 0.6102], ["Si", 0.8377, 0.1694, 0.612], ["C", 0.1673, 0.6663, 0.597], ["C", 0.3322, 0.0002, 0.5976], ["C", 0.17, 0.1717, 0.5977], ["C", 0.3378, 0.5049, 0.5964], ["C", 0.5047, 0.8361, 0.5978], ["C", 0.5007, 0.335, 0.5982], ["C", 0.6694, 0.6699, 0.5969], ["C", 0.8374, 0.0039, 0.5975], ["C", 0.6674, 0.1656, 0.5982], ["C", 0.8326, 0.5006, 0.5979], ["C", 0.0016, 0.8373, 0.5972], ["C", 0.0021, 0.3351, 0.5973], ["Si", 0.1667, 0.6663, 0.555], ["Si", 0.333, 0.0, 0.5554], ["Si", 0.1673, 0.1675, 0.5553], ["Si", 0.3341, 0.5008, 0.5549], ["Si", 0.5011, 0.8338, 0.5553], ["Si", 0.4999, 0.3336, 0.5555], ["Si", 0.6668, 0.6672, 0.555], ["Si", 0.834, 0.0007, 0.5553], ["Si", 0.6667, 0.1661, 0.5555], ["Si", 0.8328, 0.4999, 0.5553], ["Si", 0.0002, 0.8344, 0.5551], ["Si", 0.0003, 0.3334, 0.5552], ["C", 0.1667, 0.5, 0.5411], ["C", 0.3333, 0.8333, 0.5411], ["C", 0.1667, 1.0, 0.5411], ["C", 0.3333, 0.3333, 0.5411], ["C", 0.5, 0.6667, 0.5411], ["C", 0.5, 0.1667, 0.5411], ["C", 0.6667, 0.5, 0.5411], ["C", 0.8333, 0.8333, 0.5411], ["C", 0.6667, 1.0, 0.5411], ["C", 0.8333, 0.3333, 0.5411], ["C", 0.0, 0.6667, 0.5411], ["C", 0.0, 0.1667, 0.5411], ["Si", 0.1667, 0.5, 0.4988], ["Si", 0.3333, 0.8333, 0.4988], ["Si", 0.1667, 1.0, 0.4988], ["Si", 0.3333, 0.3333, 0.4988], ["Si", 0.5, 0.6667, 0.4988], ["Si", 0.5, 0.1667, 0.4988], ["Si", 0.6667, 0.5, 0.4988], ["Si", 0.8333, 0.8333, 0.4988], ["Si", 0.6667, 1.0, 0.4988], ["Si", 0.8333, 0.3333, 0.4988], ["Si", 0.0, 0.6667, 0.4988], ["Si", 0.0, 0.1667, 0.4988], ["C", 0.1667, 0.6667, 0.4848], ["C", 0.3333, 0.0, 0.4848], ["C", 0.1667, 0.1667, 0.4848], ["C", 0.3333, 0.5, 0.4848], ["C", 0.5, 0.8333, 0.4848], ["C", 0.5, 0.3333, 0.4848], ["C", 0.6667, 0.6667, 0.4848], ["C", 0.8333, 0.0, 0.4848], ["C", 0.6667, 0.1667, 0.4848], ["C", 0.8333, 0.5, 0.4848], ["C", 0.0, 0.8333, 0.4848], ["C", 0.0, 0.3333, 0.4848], ["Si", 0.1667, 0.6667, 0.4427], ["Si", 0.3333, 0.0, 0.4427], ["Si", 0.1667, 0.1667, 0.4427], ["Si", 0.3333, 0.5, 0.4427], ["Si", 0.5, 0.8333, 0.4427], ["Si", 0.5, 0.3333, 0.4427], ["Si", 0.6667, 0.6667, 0.4427], ["Si", 0.8333, 0.0, 0.4427], ["Si", 0.6667, 0.1667, 0.4427], ["Si", 0.8333, 0.5, 0.4427], ["Si", 0.0, 0.8333, 0.4427], ["Si", 0.0, 0.3333, 0.4427], ["C", 1.0, 0.5, 0.4288], ["C", 0.1667, 0.8333, 0.4288], ["C", 0.0, 0.0, 0.4288], ["C", 0.1667, 0.3333, 0.4288], ["C", 0.3333, 0.6667, 0.4288], ["C", 0.3333, 0.1667, 0.4288], ["C", 0.5, 0.5, 0.4288], ["C", 0.6667, 0.8333, 0.4288], ["C", 0.5, 1.0, 0.4288], ["C", 0.6667, 0.3333, 0.4288], ["C", 0.8333, 0.6667, 0.4288], ["C", 0.8333, 0.1667, 0.4288], ["Si", 1.0, 0.5, 0.3865], ["Si", 0.1667, 0.8333, 0.3865], ["Si", 0.0, 0.0, 0.3865], ["Si", 0.1667, 0.3333, 0.3865], ["Si", 0.3333, 0.6667, 0.3865], ["Si", 0.3333, 0.1667, 0.3865], ["Si", 0.5, 0.5, 0.3865], ["Si", 0.6667, 0.8333, 0.3865], ["Si", 0.5, 1.0, 0.3865], ["Si", 0.6667, 0.3333, 0.3865], ["Si", 0.8333, 0.6667, 0.3865], ["Si", 0.8333, 0.1667, 0.3865], ["C", 0.1667, 0.6667, 0.3725], ["C", 0.3333, 0.0, 0.3725], ["C", 0.1667, 0.1667, 0.3725], ["C", 0.3333, 0.5, 0.3725], ["C", 0.5, 0.8333, 0.3725], ["C", 0.5, 0.3333, 0.3725], ["C", 0.6667, 0.6667, 0.3725], ["C", 0.8333, 0.0, 0.3725], ["C", 0.6667, 0.1667, 0.3725], ["C", 0.8333, 0.5, 0.3725], ["C", 0.0, 0.8333, 0.3725], ["C", 0.0, 0.3333, 0.3725], ["H", 0.1667, 0.6667, 0.3486], ["H", 0.3333, 0.0, 0.3486], ["H", 0.1667, 0.1667, 0.3486], ["H", 0.3333, 0.5, 0.3486], ["H", 0.5, 0.8333, 0.3486], ["H", 0.5, 0.3333, 0.3486], ["H", 0.6667, 0.6667, 0.3486], ["H", 0.8333, 0.0, 0.3486], ["H", 0.6667, 0.1667, 0.3486], ["H", 0.8333, 0.5, 0.3486], ["H", 0.0, 0.8333, 0.3486], ["H", 0.0, 0.3333, 0.3486], ["Si", 0.9924, 0.4922, 0.9992], ["Si", 0.16, 0.8239, 0.9985], ["Si", 0.0027, 0.0003, 0.9986], ["Si", 0.1627, 0.3368, 0.9992], ["Si", 0.3318, 0.6658, 0.999], ["Si", 0.3327, 0.1646, 0.9981], ["Si", 0.4928, 0.4931, 0.9989], ["Si", 0.6707, 0.8296, 0.9994], ["Si", 0.4989, 0.9997, 0.0082], ["Si", 0.6642, 0.3344, 0.0004], ["Si", 0.8279, 0.6618, 0.9994], ["Si", 0.8277, 0.1568, 0.9996], ["C", 0.1632, 0.6609, 0.0131], ["C", 0.3284, 0.9953, 0.0131], ["C", 0.1679, 0.1688, 0.0125], ["C", 0.3312, 0.5005, 0.0137], ["C", 0.5015, 0.8323, 0.0131], ["C", 0.4961, 0.3291, 0.0139], ["C", 0.6613, 0.6609, 0.0137], ["C", 0.8338, 0.9957, 0.0139], ["C", 0.6654, 0.1666, 0.0146], ["C", 0.8314, 0.4987, 0.0142], ["C", 0.9977, 0.8304, 0.0131], ["C", 0.9935, 0.3271, 0.0138], ["Si", 0.1651, 0.6647, 0.0555], ["Si", 0.3318, 0.9995, 0.0566], ["Si", 0.1671, 0.1679, 0.0552], ["Si", 0.3326, 0.4999, 0.0557], ["Si", 0.5005, 0.8325, 0.0567], ["Si", 0.4989, 0.333, 0.0558], ["Si", 0.666, 0.6655, 0.0557], ["Si", 0.8343, 0.9992, 0.0558], ["Si", 0.6672, 0.1676, 0.057], ["Si", 0.8332, 0.5005, 0.056], ["Si", 0.9991, 0.8322, 0.0554], ["Si", 0.9991, 0.332, 0.0557], ["C", 0.1667, 0.5, 0.0701], ["C", 0.3333, 0.8333, 0.0701], ["C", 0.1667, 1.0, 0.0701], ["C", 0.3333, 0.3333, 0.0701], ["C", 0.5, 0.6667, 0.0701], ["C", 0.5, 0.1667, 0.0701], ["C", 0.6667, 0.5, 0.0701], ["C", 0.8333, 0.8333, 0.0701], ["C", 0.6667, 1.0, 0.0701], ["C", 0.8333, 0.3333, 0.0701], ["C", 0.0, 0.6667, 0.0701], ["C", 0.0, 0.1667, 0.0701], ["Si", 0.1667, 0.5, 0.1123], ["Si", 0.3333, 0.8333, 0.1123], ["Si", 0.1667, 1.0, 0.1123], ["Si", 0.3333, 0.3333, 0.1123], ["Si", 0.5, 0.6667, 0.1123], ["Si", 0.5, 0.1667, 0.1123], ["Si", 0.6667, 0.5, 0.1123], ["Si", 0.8333, 0.8333, 0.1123], ["Si", 0.6667, 1.0, 0.1123], ["Si", 0.8333, 0.3333, 0.1123], ["Si", 0.0, 0.6667, 0.1123], ["Si", 0.0, 0.1667, 0.1123], ["C", 0.1667, 0.6667, 0.1264], ["C", 0.3333, 0.0, 0.1264], ["C", 0.1667, 0.1667, 0.1264], ["C", 0.3333, 0.5, 0.1264], ["C", 0.5, 0.8333, 0.1264], ["C", 0.5, 0.3333, 0.1264], ["C", 0.6667, 0.6667, 0.1264], ["C", 0.8333, 0.0, 0.1264], ["C", 0.6667, 0.1667, 0.1264], ["C", 0.8333, 0.5, 0.1264], ["C", 0.0, 0.8333, 0.1264], ["C", 0.0, 0.3333, 0.1264], ["Si", 0.1667, 0.6667, 0.1685], ["Si", 0.3333, 0.0, 0.1685], ["Si", 0.1667, 0.1667, 0.1685], ["Si", 0.3333, 0.5, 0.1685], ["Si", 0.5, 0.8333, 0.1685], ["Si", 0.5, 0.3333, 0.1685], ["Si", 0.6667, 0.6667, 0.1685], ["Si", 0.8333, 0.0, 0.1685], ["Si", 0.6667, 0.1667, 0.1685], ["Si", 0.8333, 0.5, 0.1685], ["Si", 0.0, 0.8333, 0.1685], ["Si", 0.0, 0.3333, 0.1685], ["C", 1.0, 0.5, 0.1824], ["C", 0.1667, 0.8333, 0.1824], ["C", 0.0, 0.0, 0.1824], ["C", 0.1667, 0.3333, 0.1824], ["C", 0.3333, 0.6667, 0.1824], ["C", 0.3333, 0.1667, 0.1824], ["C", 0.5, 0.5, 0.1824], ["C", 0.6667, 0.8333, 0.1824], ["C", 0.5, 1.0, 0.1824], ["C", 0.6667, 0.3333, 0.1824], ["C", 0.8333, 0.6667, 0.1824], ["C", 0.8333, 0.1667, 0.1824], ["Si", 1.0, 0.5, 0.2246], ["Si", 0.1667, 0.8333, 0.2246], ["Si", 0.0, 0.0, 0.2246], ["Si", 0.1667, 0.3333, 0.2246], ["Si", 0.3333, 0.6667, 0.2246], ["Si", 0.3333, 0.1667, 0.2246], ["Si", 0.5, 0.5, 0.2246], ["Si", 0.6667, 0.8333, 0.2246], ["Si", 0.5, 1.0, 0.2246], ["Si", 0.6667, 0.3333, 0.2246], ["Si", 0.8333, 0.6667, 0.2246], ["Si", 0.8333, 0.1667, 0.2246], ["C", 0.1667, 0.6667, 0.2387], ["C", 0.3333, 0.0, 0.2387], ["C", 0.1667, 0.1667, 0.2387], ["C", 0.3333, 0.5, 0.2387], ["C", 0.5, 0.8333, 0.2387], ["C", 0.5, 0.3333, 0.2387], ["C", 0.6667, 0.6667, 0.2387], ["C", 0.8333, 0.0, 0.2387], ["C", 0.6667, 0.1667, 0.2387], ["C", 0.8333, 0.5, 0.2387], ["C", 0.0, 0.8333, 0.2387], ["C", 0.0, 0.3333, 0.2387], ["H", 0.1667, 0.6667, 0.2625], ["H", 0.3333, 0.0, 0.2625], ["H", 0.1667, 0.1667, 0.2625], ["H", 0.3333, 0.5, 0.2625], ["H", 0.5, 0.8333, 0.2625], ["H", 0.5, 0.3333, 0.2625], ["H", 0.6667, 0.6667, 0.2625], ["H", 0.8333, 0.0, 0.2625], ["H", 0.6667, 0.1667, 0.2625], ["H", 0.8333, 0.5, 0.2625], ["H", 0.0, 0.8333, 0.2625], ["H", 0.0, 0.3333, 0.2625], ["O", 0.5664, 0.9434, 0.8508], ["O", 0.4754, 0.4716, 0.9629], ["O", 0.9727, 0.1017, 0.8589], ["Dy", 0.6566, 0.1298, 0.6781], ["Hf", 0.9229, 0.4004, 0.7435], ["Hf", 0.948, 0.607, 0.8767], ["O", 0.6755, 0.8246, 0.9629], ["O", 0.6989, 0.7672, 0.7151], ["O", 0.1672, 0.5638, 0.7547], ["O", 0.3482, 0.5256, 0.6992], ["O", 0.446, 0.4333, 0.9023], ["O", 0.4843, 0.9922, 0.6485], ["O", 0.2086, 0.2736, 0.7703], ["O", 0.1844, 0.3616, 0.6474], ["O", 0.1717, 0.085, 0.9025], ["O", 0.4557, 0.516, 0.7546], ["Dy", 0.9735, 0.3177, 0.8665], ["O", 0.981, 0.4769, 0.9629], ["Dy", 0.3461, 0.4984, 0.8692], ["O", 0.7751, 0.1425, 0.8907], ["O", 0.1633, 0.8192, 0.9625], ["O", 0.2772, 0.7783, 0.7041], ["O", 0.8199, 0.649, 0.9005], ["O", 0.4142, 0.5879, 0.8222], ["Dy", 0.5835, 0.1589, 0.8719], ["O", 0.5049, 0.2271, 0.7947], ["O", 0.6625, 0.3201, 0.6487], ["O", 0.3406, 0.0453, 0.8553], ["O", 0.6288, 0.2981, 0.9078], ["O", 0.0757, 0.8798, 0.7098], ["O", 0.7768, 0.189, 0.7293], ["O", 0.4884, 0.1576, 0.7034], ["Dy", 0.1018, 0.0593, 0.7447], ["O", 0.9319, 0.3891, 0.7882], ["O", 0.5082, 0.5185, 0.6477], ["Hf", 0.251, 0.4253, 0.7377], ["O", 0.1278, 0.7774, 0.8922], ["Dy", 0.5383, 0.8156, 0.8086], ["O", 0.9708, 0.5716, 0.7132], ["O", 0.6005, 0.9628, 0.7687], ["O", 0.3314, 0.1652, 0.649], ["Hf", 0.1381, 0.7627, 0.7363], ["Dy", 0.3174, 0.8103, 0.8663], ["Hf", 0.1687, 0.1015, 0.8574], ["Dy", 0.7459, 0.4084, 0.8052], ["O", 0.8446, 0.1731, 0.6492], ["Hf", 0.757, 0.9642, 0.8667], ["O", 0.3577, 0.6742, 0.8987], ["O", 0.3447, 0.6829, 0.9625], ["O", 0.9923, 0.4955, 0.6477], ["Dy", 0.2575, 0.9668, 0.9269], ["O", 0.2249, 0.2391, 0.711], ["O", 0.3304, 0.1505, 0.9615], ["O", 0.0089, 0.0174, 0.6486], ["Dy", 0.1605, 0.5336, 0.9314], ["O", 0.7393, 0.845, 0.8305], ["O", 0.1037, 0.9742, 0.82], ["O", 0.0556, 0.3698, 0.712], ["O", 0.6416, 0.4854, 0.7013], ["Dy", 0.4167, 0.4075, 0.7987], ["O", 0.8398, 0.6789, 0.6473], ["Dy", 0.2935, 0.972, 0.6787], ["O", 0.93, 0.6297, 0.8321], ["Hf", 0.7397, 0.9614, 0.7366], ["Dy", 0.313, 0.0083, 0.8051], ["O", 0.7022, 0.8424, 0.9021], ["O", 0.7774, 0.3323, 0.8485], ["Dy", 0.6797, 0.5852, 0.7441], ["Dy", 0.4278, 0.3511, 0.6815], ["O", 0.1539, 0.8183, 0.6472], ["Dy", 0.5176, 0.7313, 0.6804], ["O", 0.6674, 0.3365, 0.9645], ["Dy", 0.111, 0.6025, 0.8044], ["Dy", 0.5572, 0.1464, 0.7486], ["Dy", 0.881, 0.8498, 0.6805], ["Dy", 0.8846, 0.789, 0.8057], ["O", 0.2896, 0.2952, 0.8418], ["O", 0.7983, 0.135, 0.9642], ["O", 0.4455, 0.9645, 0.9086], ["Dy", 0.6351, 0.479, 0.9295], ["O", 0.6751, 0.566, 0.7949], ["O", 0.9574, 0.4566, 0.9025], ["O", 0.3417, 0.6764, 0.647], ["O", 0.8668, 0.9063, 0.7652], ["O", 0.0114, 0.7047, 0.7737], ["Dy", 0.8576, 0.8353, 0.9342], ["Dy", 0.5192, 0.8257, 0.9294], ["O", 0.1338, 0.5547, 0.8522], ["O", 0.3192, 0.8117, 0.8145], ["Dy", 0.7975, 0.2865, 0.9336], ["O", 0.1563, 0.3676, 0.8993], ["O", 0.1629, 0.3594, 0.9628], ["Dy", 0.0375, 0.2069, 0.6781], ["O", 0.0106, 0.0026, 0.9624], ["O", 0.5971, 0.9379, 0.704], ["O", 0.8129, 0.6564, 0.963], ["Dy", 0.8157, 0.506, 0.6738], ["O", 0.6932, 0.8404, 0.6484], ["Dy", 0.1695, 0.5696, 0.6798], ["O", 0.728, 0.3898, 0.7529], ["O", 0.9273, 0.038, 0.7116], ["O", 0.2695, 0.9731, 0.7555], ["Dy", 0.2696, 0.2874, 0.9315]]}, "definitions": "The barrier for holes is the channel's valence edge less the insulator's, and that for electrons is the insulator's conduction edge less the channel's. By our own rule, the glass's valence edge passes over one filled level for every 20 anions, which in oxides usually puts it 0.2 to 0.7 eV under the highest, and with nitrogen can put it further. Its conduction edge passes over up to as many empty levels that are spread over fewer than ten atoms.", "notes_on_the_results": {"caveats": ["Half or more of this design's stacks partly crystallised, so its mean barriers aren't those of a wholly amorphous insulator."]}, "run_times": ["r²SCAN and HSE06 on the channel's crystal in our DFT code (8 atoms): 8 s on 16 vCPUs (Intel Xeon).", "melt, quench and vibrations of the glass with PET-MAD, 6 runs (104 atoms): 1,430 to 1,929 s each on 4 vCPUs (AMD EPYC).", "r²SCAN relaxation of the glass in our DFT code, 6 runs (104 atoms): 166 to 786 s each on 16 vCPUs (AMD EPYC, Intel Xeon).", "levels of the glass in our DFT code, once with HSE06 and twice with dielectric-dependent PBE0, 6 runs (104 atoms): 301 to 602 s each on 16 vCPUs (AMD EPYC, Intel Xeon).", "melt and quench of the insulator on the channel with PET-MAD, 10 runs (271 atoms): 616 to 1,399 s each on 16 vCPUs (AMD EPYC, Intel Xeon).", "r²SCAN relaxation of the stack in our DFT code, 10 runs (367 atoms): 161 to 451 s each on 16 vCPUs (AMD EPYC)."]}